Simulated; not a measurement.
{"formula": "YPtCuSi2", "space_group": "I-4m2", "property": "Bader charges", "method": {"name": "r²SCAN, with Bader's analysis of the density", "program": "our DFT code", "known_error": "In our tests on over 100 crystals, our DFT code's and VASP's mean charges of an element differed by 0.01 e in the median, and by about 0.3 e at most, in perchlorates, where our DFT code's match a calculation with all the electrons."}, "notes": ["A Bader charge is not an oxidation state: in a salt it's usually smaller, and in an alloy it also counts how the atoms share the space.", "Our own script averages the atoms' charges, and gives any maximum of the density on a bond between two like atoms of a non-metal or metalloid to those atoms.", "Electrons between the atoms, as in an electride, count as an atom's unless the density has a maximum there.", "The values leave out spin–orbit coupling."], "values": {"mean_charges_e": {"Y": 1.75, "Pt": -1.69, "Cu": -0.11, "Si": 0.03}, "mean_basin_volumes_Å3": {"Y": 14.8, "Pt": 22.9, "Cu": 13.2, "Si": 15.4}}, "structure": {"cell": {"a": 4.043, "c": 9.998}, "sites": [["Y", "2a", 0, 0, 0], ["Pt", "2c", 0, 0.5, 0.25], ["Cu", "2d", 0, 0.5, 0.75], ["Si", "4e", 0, 0, 0.3829]], "relaxed_in": "r²SCAN", "starting_structure": "a calculated one from the Alexandria database"}, "ground_state": {"method": "r²SCAN", "program": "our DFT code", "energy_above_hull_meV_per_atom": 8, "magnetic_order": "none"}, "run_times": {"this_property": ["Our DFT code, r²SCAN single point with Bader charges (5 atoms, 1,125 k-points): 19 s on 4 vCPUs (AMD EPYC)."]}}